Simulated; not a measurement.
{"formula": "SrCaCoF7", "space_group": "Pnma", "property": "magnetic ground state among collinear orders", "method": {"name": "r²SCAN+U (U = 2.3 eV on Co)", "program": "dft", "known_error": "On oxides and halides with a U in our tests, it told rightly whether a magnet has a net moment or is an antiferromagnet in 158 of 184, missed measured ordered moments by 0.3 μB on average, and gave an order to 10 of 11 that really have none. Its competing phases and elements may have used any of our builds. Put on one zero, their energies agreed within 0.13 meV per atom in nine of ten, but about one magnetic run in fifty ended in another state."}, "notes": ["The moments are spins alone, and a site's is that within a sphere whose radius is about 0.4 of its atom's shortest bond.", "A label such as F2 counts that element's sites, in the structure's order.", "In our tests on five chlorides and bromides, the gap in r²SCAN with a U was up to 1.5 eV too narrow. We have tested no fluoride, whose gap may be several eV too narrow."], "caution": "Some of these results are doubtful; see the notes after them.", "structure": {"cell": {"a": 7.923, "b": 7.282, "c": 9.875}, "sites": [["Sr", "4c", 0.1931, 0.25, 0.1099], ["Ca", "4c", 0.3789, 0.25, 0.7552], ["Co", "4c", 0.1795, 0.25, 0.4448], ["F", "4c", 0.1242, 0.25, 0.8625], ["F", "4c", 0.384, 0.25, 0.3566], ["F", "4c", 0.4638, 0.25, 0.9796], ["F", "8d", 0.1082, 0.0627, 0.3147], ["F", "8d", 0.2401, 0.5758, 0.0791]], "relaxed_in": "r²SCAN+U (U = 2.3 eV on Co)", "starting_structure": "a guess, made by putting other elements into another crystal's structure, and relaxing or resizing it with learned potentials"}, "values": {"magnetic_order": "antiferromagnetic", "kind_of_order_is_decided_in_this_method": true, "net_moment_μB_per_formula_unit": 0.0, "site_moments_μB": {"Co": [3.12, -3.12], "F2": [0.15, -0.15], "F3": [0.12, -0.12], "F4": [0.08, -0.08], "F5": [0.08, -0.08]}, "list_of_orders": [{"order": "the ground state's order (spins opposed in all of the Co–Co pairs at 4.75 Å and none at 5.52 Å)", "energy_meV_per_magnetic_atom": -0.9}, {"order": "spins opposed in none of the Co–Co pairs at 4.75 Å and all at 5.52 Å", "energy_meV_per_magnetic_atom": -0.8}, {"order": "spins opposed in half of the Co–Co pairs at 4.75 Å and none at 5.52 Å", "energy_meV_per_magnetic_atom": -0.6}, {"order": "spins opposed in none of the Co–Co pairs at 4.75 Å and half at 5.52 Å", "energy_meV_per_magnetic_atom": -0.5}, {"order": "parallel spins", "energy_meV_per_magnetic_atom": 0}]}, "ground_state": {"method": "r²SCAN+U", "program": "dft", "energy_above_hull_meV_per_atom": 5}, "notes_on_the_results": {"notes": ["By their coarse meshes of k-points, the list's energies can be several meV off.", "Spins are opposed in all of the Co–Co pairs at 4.75 Å and in none at 5.52 Å. The spins form alternating (010) layers, 3.6 Å apart.", "This is the lowest state found from 12 collinear starts. The list's distances and energies, per Co, are from rougher runs with fewer k-points, on one structure close to the final one. With the two compared states relaxed and with the full k-points, this state lies 0.9 meV per Co below parallel spins. The list leaves out further states, from +0.2 up.", "The electrons with a U may settle in several states, and this is the lowest that a search found in this cell."]}}